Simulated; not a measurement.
{"formula": "AgCd2AlTe4", "space_group": "I-42m", "property": "point defect", "of": {"defect": "Al on Cd's site"}, "method": {"name": "HSE06 supercell at one k-point, with the atoms held where r²SCAN+rVV10 left them after a search in PBEsol, and corrected for its size", "program": "VASP 6.6.1, with our DFT code for the band gap and the permittivities, and pydefect 0.10.1 for the correction", "known_error": "This sort of defect wasn't checked systematically, but donors' levels deeper than 0.1 eV were 0.3 eV from measured ones on average, and anion vacancies' 0.5 eV."}, "notes": ["Charges from +1 to −1 were calculated, in a supercell of 48 atoms whose images lie 11.9 Å apart. There, at one mean-value k-point, away from Γ, VASP relaxed eight defect structures with PBEsol, and then, with r²SCAN+rVV10, the best at each charge that the defect held. A relaxation stops, often at its first step in the second functional, once it is predicted to gain under 4 meV more in the first or 8 meV in the second, and that gain is counted. One that runs out of steps may have up to 50 meV left. The size correction (after Kumagai and Oba) uses a static permittivity of 9.9 to 10.2 by axis.", "A shallow level's depth isn't the hybrid's own, since the model takes its mass and permittivity from the study in r²SCAN.", "The remaining notes are on the crystal's structure and ground state.", "r²SCAN+rVV10 puts Cu's and Ag's filled d levels too high, so such a compound's gap is typically 0.6 to 1.1 eV too narrow, and can close.", "With spin–orbit coupling a gap in r²SCAN+rVV10 is usually too narrow, so it needn't be nearer the real one than the gap without."], "caution": "Some of these results are doubtful; see the notes after them.", "values": {"host_band_gap_eV": 1.82, "stable_charges": [1, 0], "transition_levels": [{"charges": "+1/0", "above_valence_band_eV": 1.81, "below_conduction_band_eV": 0.02, "kind": "shallow donor"}]}, "structure": {"cell": {"a": 6.43, "c": 12.526}, "sites": [["Ag", "2a", 0, 0, 0], ["Cd", "4d", 0, 0.5, 0.25], ["Al", "2b", 0, 0, 0.5], ["Te", "8i", 0.2391, 0.2391, 0.3825]], "relaxed_in": "r²SCAN+rVV10", "starting_structure": "a calculated one, made by putting other elements into a structure from the Materials Project or the Crystallography Open Database and relaxing it with the learned potential PET-OMat"}, "ground_state": {"method": "r²SCAN+rVV10", "program": "our DFT code", "energy_above_hull_meV_per_atom": 1, "magnetic_order": "none"}, "notes_on_the_results": {"notes": ["VASP then ran HSE06 on three of the defect's structures and on the perfect cell, with the atoms held. Those are the states that were stable in r²SCAN or might become so, and the hybrid hasn't tested any other charge. The valence-band top is the perfect cell's highest level, moved by r²SCAN's step from its k-point to the true top, and the gap of 1.8 eV is HSE06's by our DFT code. These values leave out spin–orbit coupling, which narrows the ground state's gap by 0.20 eV.", "As the Fermi level rises through the gap, the defect's charge goes from +1 to 0. (+1/0) is shallow: no deeper state of its electron was found, and a hydrogen-like model with a calculated band mass of 0.13 free-electron masses binds it by roughly 0.018 eV. No negative state was found to be stable in the gap (though the crossing (+1/−1) lies only 0.20 eV inside the conduction band).", "Counting from the valence-band top, the study from r²SCAN+rVV10's energies, in the same gap, has (+1/0) shallow, about 0.018 eV from the conduction-band bottom by a hydrogen-like model.", "At a charge of +1, it has 4 Te at 2.65 Å, where Cd had 4 Te at 2.82 Å.", "Places off the site weren't searched at a charge of +1, and so small an ion may lie lower at one. Only the nearest neighbours are listed, so longer bonds may be left out."]}, "run_times": {"this_property": ["Our DFT code, r²SCAN single point, 2 runs (8 atoms): 5 s (32 k-points) and 8 s (147 k-points) on 4 vCPUs.", "Our DFT code, r²SCAN single point with band energies, 3 runs (8 atoms): from 6 s (32 k-points, bands at 3 k-points) to 9 s (75 k-points, bands at 4 k-points) on 4 vCPUs, summing to 24 s.", "Our DFT code, HSE06 single point with band energies (8 atoms, 75 k-points, bands at 1 k-point): 62 s on 16 vCPUs (AMD EPYC).", "Our DFT code, r²SCAN DFPT Γ-point phonons, permittivity and Born charges with their ground state (8 atoms, 5×5×5 k-mesh, further k-points of its own for the field's response): 63 s on 16 vCPUs (AMD EPYC).", "pydefect, finite-size charge corrections, 12 runs: 2 to 4 s each on 4 vCPUs, summing to 29 s.", "Its runs, timed or not, include those on the perfect crystal, and the semilocal search for the defect's structures."]}}